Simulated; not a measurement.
{"formula": "Ba5SnI4", "space_group": "I4/m", "property": "plasma frequency and Fermi velocity", "method": {"name": "r²SCAN+rVV10", "program": "The DFT code and BoltzTraP2 26.3.1", "known_error": "In our tests on 28 metals, its plasma frequencies missed the measured ones by 13% in the median and were mostly too high, most of all in the magnets Fe and FeSn, at 1.7 and 2.6 times the measured."}, "notes": ["BoltzTraP2 interpolated the bands from 181 irreducible k-points. The sums over the Fermi surface are at 300 K, without spin–orbit coupling. The plasma frequency is Drude's, unscreened. All electrons are taken to have one mean free path λ, which isn't calculated. Correlations that make electrons heavier are left out."], "structure": {"cell": {"a": 11.117, "c": 6.997}, "sites": [["Ba", "2a", 0, 0, 0], ["Ba", "8h", 0.2153, 0.3998, 0], ["Sn", "2b", 0, 0, 0.5], ["I", "8h", 0.0946, 0.6933, 0]], "relaxed_in": "r²SCAN+rVV10", "starting_structure": "a calculated one from the Alexandria database"}, "values": {"plasma_frequency_eV": 2.8, "rms_fermi_velocity_1e5_m_per_s": 5.47, "resistivity_times_mean_free_path_1e-16_ohm_m2": 35.2, "lowest_plasma_frequency_eV": 2.62, "highest_plasma_frequency_eV": 3.14, "resistivity_times_mean_free_path_along_best_axis_1e-16_ohm_m2": 28.7, "resistivity_times_mean_free_path_along_worst_axis_1e-16_ohm_m2": 39.6}, "ground_state": {"method": "r²SCAN+rVV10", "program": "dft", "energy_above_hull_meV_per_atom": 0, "magnetic_order": "none"}, "notes_on_the_results": {"notes": ["The plasma frequency is 2.62 eV in the ab plane and 3.14 along c, with a root mean square of 2.80. On their own k-mesh, these sums have 0.43 states per eV and atom at the Fermi level.", "The resistivity times λ is 39.6 × 10⁻¹⁶ Ω m² in the ab plane and 28.7 along c, with a harmonic mean of 35.2."]}, "run_times": {"this_property": ["r²SCAN+rVV10 single point with band energies, 5 runs (10 atoms, 108 k-points): from 11 s (bands at 31 k-points) to 40 s (bands at 320 k-points) on 16 vCPUs (Intel Xeon), summing to 2.0 min.", "BoltzTraP2, band interpolation and Boltzmann transport, 3 runs (10 atoms, 5 bands): from 2 s (31 irreducible k-points) to 4 s (181 irreducible k-points) on 4 vCPUs (AMD EPYC), summing to 10 s.", "Together these used 33 vCPU-minutes."]}}